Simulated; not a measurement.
{"formula": "C12H38CuN16O12", "space_group": "P-1", "property": "orbital make-up of the electronic states", "method": {"name": "r²SCAN+rVV10, with Löwdin's projections of the states", "program": "our DFT code", "known_error": "In our tests on 61 crystals, our DFT code and VASP agreed within 0.05 eV on a centre and 1 point on a share nine times in ten, but another choice of orbitals often changes a share by 10 to 60% of itself, and typically moves a centre by 0.1 eV, or by 0.3 for an early metal's d and 0.7 for a metal's p."}, "notes": ["Our DFT code projects the states on free atoms' orbitals, made orthogonal by Löwdin's method, and our own script averages over energy, so counts and shares are approximate.", "A shell's centre is the mean energy of the middle 80% of its filled states, over all its element's atoms, and its marks are the means around their 10% and 90% points. Its count includes its share of the bonds, so a formally empty shell has one too.", "What a shell has below the lowest energy that is counted, as in the 2s bands of N, O and F, is left out, so its count can be short.", "Energies are from the valence-band top, and states are counted down to −12 eV. A shell may have gaps between its marks, so its centre is a mean and needn't be a level. Weight in a distant band can pull a mark far out, and the centre too.", "The shares of the highest filled and the lowest empty state are means over any states that are degenerate with them. Those within 0.3 eV can differ, since a flatter band nearby can outweigh that state.", "The rest of the states lies in shells that aren't named, such as most elements' outer s, or in no orbital, as between the atoms. Most metals' empty p shells aren't projected on, so their neighbours' counts and shares take in part of that weight.", "The remaining notes are on the crystal's structure and ground state.", "Without a U, the gap in r²SCAN+rVV10 of a compound with moments on an open d shell can be several times too narrow.", "r²SCAN+rVV10 can choose the wrong magnetic order, or give one to a crystal that really has none."], "caution": "The crystal's structure or ground state is in some doubt; see the notes after the results.", "values": {"filled_shells": {"Cu 3d": {"electrons_per_atom": 9.3, "centre_eV": -2.96, "lower_mark_eV": -5.3, "upper_mark_eV": -1.4}, "C 2p": {"electrons_per_atom": 2.3, "centre_eV": -6.39, "lower_mark_eV": -9.3, "upper_mark_eV": -3.1}, "O 2p": {"electrons_per_atom": 4.5, "centre_eV": -5.11, "lower_mark_eV": -9.0, "upper_mark_eV": -1.6}, "N 2p": {"electrons_per_atom": 3.7, "centre_eV": -5.72, "lower_mark_eV": -9.9, "upper_mark_eV": -0.9}, "H 1s": {"electrons_per_atom": 0.5, "centre_eV": -7.28, "lower_mark_eV": -10.0, "upper_mark_eV": -3.5}}, "shares_within_0.3_eV_of_the_valence_band_top_percent": {"N 2p": 32, "Cu 3d": 26, "O 2p": 23, "C 2p": 3, "H 1s": 1, "the rest": 15}, "shares_within_0.3_eV_of_the_conduction_band_bottom_percent": {"Cu 3d": 48, "N 2p": 23, "O 2p": 10, "C 2p": 3, "H 1s": 1, "the rest": 15}, "shares_of_the_highest_filled_state_percent": {"N 2p": 33, "Cu 3d": 25, "O 2p": 24, "C 2p": 3, "H 1s": 1, "the rest": 15}, "shares_of_the_lowest_empty_state_percent": {"Cu 3d": 48, "N 2p": 23, "O 2p": 10, "C 2p": 3, "H 1s": 1, "the rest": 16}, "other_spins_edge_below_the_valence_band_top_eV": 0.34, "other_spins_edge_above_the_conduction_band_bottom_eV": 0.68, "top_and_bottom_have_opposite_spins": true}, "structure": {"cell": {"a": 7.567, "b": 8.659, "c": 10.638, "alpha": 91.29, "beta": 104.34, "gamma": 105.17}, "sites": [["Cu", "1a", 0, 0, 0], ["C", "2i", 0.0717, 0.46, 0.5336], ["C", "2i", 0.1652, 0.4971, 0.2323], ["C", "2i", 0.2222, 0.843, 0.907], ["C", "2i", 0.2572, 0.3826, 0.9406], ["C", "2i", 0.2967, 0.8642, 0.0512], ["C", "2i", 0.4448, 0.046, 0.5257], ["O", "2i", 0.0077, 0.1147, 0.2653], ["O", "2i", 0.2334, 0.0698, 0.6315], ["O", "2i", 0.2578, 0.9486, 0.2434], ["O", "2i", 0.2667, 0.3775, 0.2588], ["O", "2i", 0.3132, 0.2741, 0.032], ["O", "2i", 0.3651, 0.4614, 0.6383], ["N", "2i", 0.0162, 0.3029, 0.5493], ["N", "2i", 0.0781, 0.9018, 0.8652], ["N", "2i", 0.1877, 0.9141, 0.1104], ["N", "2i", 0.2439, 0.5525, 0.5764], ["N", "2i", 0.2988, 0.768, 0.832], ["N", "2i", 0.3197, 0.9646, 0.5811], ["N", "2i", 0.4601, 0.8332, 0.1101], ["N", "2i", 0.4791, 0.2038, 0.5118], ["H", "2i", 0.0301, 0.4583, 0.2574], ["H", "2i", 0.1155, 0.7655, 0.4995], ["H", "2i", 0.1028, 0.3586, 0.9119], ["H", "2i", 0.1164, 0.2441, 0.5789], ["H", "2i", 0.1348, -0.0049, 0.6666], ["H", "2i", 0.1682, 1.0042, 0.2665], ["H", "2i", 0.1786, 0.2787, 0.2789], ["H", "2i", 0.1374, 0.5161, 0.1288], ["H", "2i", 0.2493, 0.6102, 0.2896], ["H", "2i", 0.2659, 0.7761, 0.7344], ["H", "2i", 0.3043, 0.3648, 0.8537], ["H", "2i", 0.2941, 0.3065, 0.1163], ["H", "2i", 0.3224, 0.5073, 0.9819], ["H", "2i", 0.4201, 0.7379, 0.8714], ["H", "2i", 0.4136, 0.2702, 0.5537], ["H", "2i", 0.4101, 0.7373, 0.5227], ["H", "2i", 0.4924, 0.5378, 0.6636], ["H", "2i", 0.452, 0.1855, 0.9432], ["H", "2i", 0.5186, 0.867, 0.2066]], "relaxed_in": "r²SCAN+rVV10", "starting_structure": "a measured one from the Crystallography Open Database"}, "ground_state": {"method": "r²SCAN+rVV10", "program": "our DFT code", "energy_above_hull_meV_per_atom": 314, "magnetic_order": "ferromagnetic", "kind_of_order_is_decided_in_this_method": false}, "notes_on_the_results": {"notes": ["The remaining notes are on the crystal's structure and ground state.", "The magnetic order is undecided, since the lowest states are too close to rank with confidence. The spins lie 7.6 Å or more apart and hardly couple, so they would be paramagnetic at all but the lowest temperatures."]}, "run_times": {"this_property": ["Our DFT code, r²SCAN+rVV10 single point with density of states (79 atoms, 36 k-points, 336-point k-mesh for the density of states, spin-polarised): 5.9 min on 16 vCPUs (AMD EPYC)."]}}